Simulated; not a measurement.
{"formula": "Er2Rh3Si", "space_group": "R-3m", "property": "shifts of the vibrations at Γ with pressure", "method": {"name": "harmonic modes at Γ, from force constants by perturbation theory in r²SCAN, in cells with 2% less and more volume, with the shape and atoms relaxed", "program": "Our DFT code, with our own scripts for the modes and their slopes", "known_error": "In our only test on a metal, Sb, the slope was nearly twice the measured one, while in 14 insulators without moments, half of 62 measured slopes, all under 10 cm⁻¹ per GPa, were met within 0.4."}, "notes": ["A Grüneisen parameter is −d ln ν/d ln V, and a slope is that times the frequency over the bulk modulus, both at zero pressure and 0 K.", "In our tests, two codes' Grüneisen parameters differed by up to 0.15 for lines above 170 cm⁻¹, and mostly by up to 0.4 for those from 90 to 150, and none under 90 was compared. For a line near 90 cm⁻¹ that pressure softens fast, they were −5.9 and −4.4.", "In our tests on 20 non-magnetic metals in r²SCAN, 1.5 times the k-points along each axis changed the highest line's Grüneisen parameter by 3% or less in 18, and by 10 and 14% in the other two.", "The k-points can move a metal's low modes far: in our tests a denser mesh raised one by half in one metal, and made a large imaginary one real in another.", "Our tests of these vibrations against measurement had no crystal with a partly filled 4f shell in the core.", "The remaining notes are on the crystal's structure and ground state.", "Er is calculated as trivalent, with its 4f electrons held in the core, so their moment and levels are left out. Its PAW file is pslibrary's, regenerated with an added f projector that was set by agreement with VASP."], "caution": "Some of these results are doubtful; see the notes after them.", "values": {"highest_mode_slope_cm-1_per_GPa": 5.7, "highest_mode_gruneisen_parameter": 2.59, "least_gruneisen_parameter_of_modes_from_50_cm-1": 0.8, "modes": [{"frequency_cm-1": 72, "symmetry": "A1u", "allowed_in": "neither Raman nor infrared", "gruneisen_parameter": 1.0, "slope_cm-1_per_GPa": 0.5, "kinetic_energy_and_motion": "Rh 100%"}, {"frequency_cm-1": 90, "symmetry": "Eu", "allowed_in": "infrared", "gruneisen_parameter": 3.3, "slope_cm-1_per_GPa": 1.9, "kinetic_energy_and_motion": "Rh 51%, Er 49%"}, {"frequency_cm-1": 110, "symmetry": "A2u", "allowed_in": "infrared", "gruneisen_parameter": 2.4, "slope_cm-1_per_GPa": 1.6, "kinetic_energy_and_motion": "Er 46%, Rh 42%"}, {"frequency_cm-1": 122, "symmetry": "Eg", "allowed_in": "Raman", "gruneisen_parameter": 1.3, "slope_cm-1_per_GPa": 1.0, "kinetic_energy_and_motion": "Er 100%"}, {"frequency_cm-1": 131, "symmetry": "Eu", "allowed_in": "infrared", "gruneisen_parameter": 0.8, "slope_cm-1_per_GPa": 0.7, "kinetic_energy_and_motion": "Rh 91%"}, {"frequency_cm-1": 140, "symmetry": "A1g", "allowed_in": "Raman", "gruneisen_parameter": 1.4, "slope_cm-1_per_GPa": 1.2, "kinetic_energy_and_motion": "Er 100%"}, {"frequency_cm-1": 182, "symmetry": "Eu", "allowed_in": "infrared", "gruneisen_parameter": 2.07, "slope_cm-1_per_GPa": 2.4, "kinetic_energy_and_motion": "Rh 83%, Si 17%"}, {"frequency_cm-1": 204, "symmetry": "A2u", "allowed_in": "infrared", "gruneisen_parameter": 2.63, "slope_cm-1_per_GPa": 3.4, "kinetic_energy_and_motion": "Rh 76%, Si 20%"}, {"frequency_cm-1": 256, "symmetry": "Eu", "allowed_in": "infrared", "gruneisen_parameter": 2.42, "slope_cm-1_per_GPa": 3.9, "kinetic_energy_and_motion": "Si 69%, Rh 30%; stretches Rh–Si"}, {"frequency_cm-1": 354, "symmetry": "A2u", "allowed_in": "infrared", "gruneisen_parameter": 2.59, "slope_cm-1_per_GPa": 5.7, "kinetic_energy_and_motion": "Si 64%, Rh 36%; stretches Rh–Si"}], "bulk_modulus_GPa": 160, "percent_change_of_axes_for_1_percent_of_volume": {"a": 0.37, "c": 0.27}}, "structure": {"cell": {"a": 5.521, "c": 11.462}, "sites": [["Er", "6c", 0, 0, 0.3701], ["Rh", "9d", 0.5, 0, 0.5], ["Si", "3a", 0, 0, 0]], "relaxed_in": "r²SCAN", "starting_structure": "a calculated one from the Materials Project"}, "ground_state": {"method": "r²SCAN", "program": "our DFT code", "energy_above_hull_meV_per_atom": 10, "magnetic_order_without_4f_moments": "none"}, "notes_on_the_results": {"notes": ["If it's really a metal, free electrons largely hide the infrared lines.", "A separate calculation of its harmonic spectrum, by frozen waves, found no imaginary mode at its own wavevectors."]}, "run_times": {"this_property": ["Our DFT code, r²SCAN relaxation in a fixed cell, 5 runs (6 atoms, 10×10×10 k-mesh): from 5 s to 21 s (both of those: 3 steps) on 16 vCPUs, summing to 60 s.", "Our DFT code, r²SCAN DFPT Γ-point phonons with their ground state, 3 runs (6 atoms, 10×10×10 k-mesh): 3.4 to 11 min each on 16 vCPUs, summing to 24 min.", "Together these used 6.8 vCPU-hours."]}}